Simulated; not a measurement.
{"formula": "AgMgInSe3", "space_group": "Cm", "property": "surface energy and band edges", "of": {"face": "(0 0 1)", "terminations": ["Se, with Mg at 0.46 Å beneath it as cut", "Ag, with Se at 0.44 Å beneath it as cut"]}, "method": {"name": "r²SCAN+rVV10 on a slab", "program": "dft"}, "notes": ["The cut breaks 6.7 Ag–Se (2.63 Å) and 3.4 Mg–Se (2.60 Å) bonds per nm², for the two new faces together.", "The slab's two sides differ, so its energy and stress are their means, and any pair of numbers is in the order of the terminations.", "The slab is bare and stoichiometric. A learned potential (PET-OMat) chose its cut.", "The remaining notes are on the crystal's structure and ground state.", "r²SCAN+rVV10 puts Cu's and Ag's filled d levels too high, so such a compound's gap is typically 0.6 to 1.1 eV too narrow, and can close."], "caution": "Some of these results are doubtful; see the notes after them.", "values": {"mean_surface_energy_J_per_m2": null, "ionisation_energy_eV": null, "electron_affinity_eV": null}, "structure": {"cell": {"a": 14.105, "b": 4.231, "c": 6.042, "beta": 115.62}, "sites": [["Ag", "2a", 0, 0, 0], ["Mg", "2a", 0.3367, 0, 0.3397], ["In", "2a", 0.6652, 0, 0.652], ["Se", "2a", 0.1716, 0, 0.9194], ["Se", "2a", 0.4973, 0, 0.2547], ["Se", "2a", 0.8312, 0, 0.5721]], "relaxed_in": "r²SCAN+rVV10", "starting_structure": "a calculated one, made by putting other elements into a structure from the Materials Project or the Crystallography Open Database and relaxing it with the learned potential PET-OMat", "slab": {"atoms": 24, "thickness_A": 21.8, "surface_cell": {"a": 4.23, "b": 7.36, "gamma": 73.3}}}, "ground_state": {"method": "r²SCAN+rVV10", "program": "dft", "energy_above_hull_meV_per_atom": 26, "magnetic_order": "none"}, "notes_on_the_results": {"notes": ["As cut, the slab has an electric field inside, from a polar cut or from charge that passes between its sides, and it wasn't relaxed. Another termination of this face needn't have one. Such a field tilts a slab's levels, and makes its energy depend on its thickness. So its figures are unreliable, and none is given as a value."], "on_the_method": {"known_error": "None applies, since it gives no value."}}, "run_times": {"this_property": ["The learned potential PET-OMat, first guess at the structure, which DFT may not use (6 atoms): 8 s on 4 vCPUs (Intel Xeon).", "The learned potential PET-OMat, screening and relaxations of candidate slabs, 5 runs (at most 128 atoms): from 30 s (1 face) to 3.2 min (15 faces) on 16 vCPUs, summing to 6.1 min.", "r²SCAN+rVV10 relaxation in a fixed cell, 2 runs (8 k-points, cell with vacuum, 6 steps): 45 s (30 atoms) and 99 s (48 atoms) on 16 vCPUs (AMD EPYC).", "r²SCAN+rVV10 single point, 28 runs: from 13 s (6 atoms, 240 k-points) to 6.6 min (72 atoms, 45 k-points, cell with vacuum) on 16 vCPUs (AMD EPYC), summing to 42 min.", "r²SCAN+rVV10 single point, 4 runs (6 atoms): from 21 s to 25 s (both of those: 196 k-points) on 4 vCPUs (AMD EPYC), summing to 93 s.", "r²SCAN+rVV10 single point with band energies (48 atoms, 15 k-points, bands at 17 k-points, cell with vacuum): 3.0 min on 16 vCPUs (AMD EPYC).", "r²SCAN+rVV10 single point with band energies (6 atoms, 135 k-points, bands at 1 k-point): 16 s on 4 vCPUs (AMD EPYC).", "HSE06 single point with band energies (6 atoms, 135 k-points, bands at 1 k-point): 39 s on 16 vCPUs (AMD EPYC).", "HSE06 single point (30 atoms, 6 k-points, cell with vacuum): 14 min on 16 vCPUs (AMD EPYC).", "Together these used 18 vCPU-hours.", "These runs were for 8 cuts of its faces together."]}}